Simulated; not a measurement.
{"formula": "MgAuGa", "space_group": "P-62m", "property": "orbital make-up of the electronic states", "method": {"name": "r²SCAN, with Löwdin's projections of the states", "program": "our DFT code", "known_error": "In our tests on 61 crystals, our DFT code and VASP agreed within 0.05 eV on a centre and 1 point on a share nine times in ten, but another choice of orbitals often changes a share by 10 to 60% of itself, and typically moves a centre by 0.1 eV, or by 0.3 for an early metal's d and 0.7 for a metal's p."}, "notes": ["Our DFT code projects the states on free atoms' orbitals, made orthogonal by Löwdin's method, and our own script averages over energy, so counts and shares are approximate.", "A shell's centre is the mean energy of the middle 80% of its filled states, over all its element's atoms, and its marks are the means around their 10% and 90% points. Its count includes its share of the bonds, so a formally empty shell has one too.", "Energies are from the Fermi level, and states are counted down to −12 eV, or −17 for Ga 4s and Ga 4p. A shell may have gaps between its marks, so its centre is a mean and needn't be a level. Weight in a distant band can pull a mark far out, and the centre too.", "Densities of states are of both spins, and are converged to about 5%, except beside narrow peaks and in dips. Those at the Fermi level are averaged over about 0.1 eV, so beside a steep edge they take in its tail.", "The rest of the states lies in shells that aren't named, such as most elements' outer s, or in no orbital, as between the atoms. Most metals' empty p shells aren't projected on, so their neighbours' counts and shares take in part of that weight.", "These states are calculated without spin–orbit coupling, which would split Au 5d."], "structure": {"cell": {"a": 7.351, "c": 3.4}, "sites": [["Mg", "3f", 0.3829, 0, 0], ["Au", "1a", 0, 0, 0], ["Au", "2d", "1/3", "2/3", 0.5], ["Ga", "3g", 0.7182, 0, 0.5]], "relaxed_in": "r²SCAN", "starting_structure": "a measured one from the Crystallography Open Database"}, "values": {"filled_shells": {"Au 5d": {"electrons_per_atom": 9.6, "centre_eV": -5.47, "lower_mark_eV": -6.5, "upper_mark_eV": -4.2}, "Ga 4s": {"electrons_per_atom": 1.5, "centre_eV": -6.42, "lower_mark_eV": -9.4, "upper_mark_eV": -1.6}, "Ga 4p": {"electrons_per_atom": 2.8, "centre_eV": -3.47, "lower_mark_eV": -7.3, "upper_mark_eV": -0.6}}, "states_at_the_fermi_level_per_eV_per_atom": 0.27, "mean_states_per_eV_per_atom_in_ranges_from_the_fermi_level": {"−1.5 to 0 eV": 0.31, "−0.3 to 0 eV": 0.28, "0 to 0.3 eV": 0.27, "0 to 1.5 eV": 0.25}, "shares_at_the_fermi_level_percent": {"Ga 4p": 53, "Au 5d": 8, "Ga 4s": 7, "the rest": 32}, "states_at_the_fermi_level_per_eV_per_atom_of_its_element": {"Au 5d": 0.062, "Ga 4s": 0.06, "Ga 4p": 0.42}}, "ground_state": {"method": "r²SCAN", "program": "our DFT code", "energy_above_hull_meV_per_atom": 0, "magnetic_order": "none"}, "notes_on_the_results": {"notes": ["Within 1.5 eV of the Fermi level the density of states, per eV and atom and averaged over about 0.1 eV, is highest (0.39) at −0.55 eV. Within 1.5 eV of the Fermi level it is lowest (0.14) at the upper end of that range."]}, "run_times": {"this_property": ["Our DFT code, r²SCAN single point with density of states (9 atoms, 396 k-points, 2,299-point k-mesh for the density of states): 18 s on 16 vCPUs (AMD EPYC)."]}}